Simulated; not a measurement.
{"formula": "Li2Cu3(SeO3)2(SeO4)2", "space_group": "C2/c", "property": "refractive index and optical absorption", "method": {"name": "r²SCAN by independent particles, moved to HSE06's gap, without excitons, local fields, phonons or spin–orbit coupling", "program": "dft", "known_error": "We have no test on magnets, and in our tests on 54 other crystals with direct gaps over 1.2 eV, it missed the refractive index measured below the gap by 3% on average."}, "notes": ["The onsets share the error of HSE06's gap. In our tests on nine magnetic oxides of copper, HSE06's gap was always wider than the measured one, by 1.4 eV on average.", "The remaining notes are on the crystal's structure and ground state.", "r²SCAN can choose the wrong magnetic order, or give one to a crystal that really has none."], "caution": "Some of these results are doubtful; see the notes after them.", "values": {"refractive_index_at_long_wavelengths": 1.81, "electronic_permittivity": 3.27, "refractive_index_at_589_nm": 1.84, "refractive_index_at_589_nm_by_polarisation": {"at 18° from c": 1.74, "at 21° from a": 1.89, "along b": 1.9}, "birefringence_at_long_wavelengths": 0.139, "birefringence_at_589_nm": 0.157, "abbe_number": 31, "onset_of_direct_absorption_at_1_per_μm_eV": 4.2, "onset_above_band_gap_eV": 0.04, "onset_of_direct_absorption_at_10_per_μm_eV": 4.46, "direct_absorption_at_589_nm_per_μm": 0, "efficiency_of_an_ideal_solar_cell_0.5_μm_thick_by_direct_absorption_percent": 0.0}, "structure": {"cell": {"a": 21.024, "b": 4.987, "c": 14.586, "beta": 129.71}, "sites": [["Li", "8f", 0.1806, 0.0129, 0.376], ["Cu", "4a", 0, 0, 0], ["Cu", "8f", 0.1143, 0.4942, 0.9696], ["Se", "8f", 0.082, 0.4714, 0.7073], ["Se", "8f", 0.1857, 0.0243, 0.0982], ["O", "8f", 0.0047, 0.3495, 0.366], ["O", "8f", 0.081, 0.2786, 0.6126], ["O", "8f", 0.0857, 0.1651, 0.0103], ["O", "8f", 0.0962, 0.2813, 0.8105], ["O", "8f", 0.1572, 0.311, 0.2661], ["O", "8f", 0.1728, 0.1765, 0.4926], ["O", "8f", 0.2216, 0.3112, 0.0818]], "relaxed_in": "r²SCAN", "starting_structure": "a calculated one from the Materials Project"}, "ground_state": {"method": "r²SCAN", "program": "dft", "energy_above_hull_meV_per_atom": 0, "magnetic_order": "antiferromagnetic"}, "notes_on_the_results": {"notes": ["Every transition is moved up by 2.61 eV, which makes the least direct gap 4.17 eV, as in HSE06. That is also its band gap, to within 0.02 eV.", "The transition across r²SCAN's least direct gap is forbidden or nearly so: its Kane energy 2|p|²/m is under 0.01 eV. No transition at that point up to 3.0 eV higher has a mean Kane energy of 1 eV.", "Some polarisation reaches 1 per μm at 4.18 eV, and at 4.29 eV all of them do, a spread of 0.11 eV. The first polarisation lies at 4° from c and the last at 50° from b, 81° apart.", "Up to 11 eV, the mean ε₂, smoothed by 0.1 eV, has 6 peaks, of which the lowest in energy and the most prominent are 2.7 at 4.6 eV, 1.4 at 6.3 eV, 2.3 at 8.0 eV and 2.8 at 10.0 eV.", "The shift exceeds the gap that it corrects, so the strength of the absorption near the edge is uncertain. Where that absorption is strong, the index is uncertain too, even at long wavelengths. In a magnet one shift for all transitions is crude, and those within an ion's own shell, which colour many such crystals, are missing. Local fields, which are strong in a molecule or a molecular ion, would lower the index most along its bonds, and can halve the birefringence.", "The remaining notes are on the crystal's structure and ground state.", "Without a U, the gap in r²SCAN of a compound with moments on an open d shell can be several times too narrow."]}, "run_times": {"this_property": ["HSE06 single point with band energies (92 atoms, 4 k-points, bands at 3 k-points, spin-polarised): 3.0 min on 32 vCPUs (AMD EPYC).", "r²SCAN single point with independent-particle optics (92 atoms, 48 k-points, 24-point k-mesh for the optics, 680 bands, k·p interpolation between the k-points, spin-polarised): 8.9 min on 16 vCPUs (AMD EPYC).", "r²SCAN single point with independent-particle optics (92 atoms, 48 k-points, 1 k-point for the optics, 126 empty bands, spin-polarised): 21 min on 16 vCPUs (AMD EPYC).", "Together these used 9.4 vCPU-hours."]}}